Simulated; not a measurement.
{"formula": "NbTeI3", "space_group": "P2/c", "property": "electric field gradients and quadrupole couplings", "method": {"name": "r²SCAN+rVV10", "program": "dft", "known_error": "In our tests on 74 crystals, 83 quadrupole couplings of various elements lay typically 10% from the measured ones, and within 25% four times in five, though small ones can be far off."}, "notes": ["The gradients are for atoms at rest. Vzz is the tensor's principal value of largest size. A coupling is the size of eQVzz/h, for the isotope's tabulated quadrupole moment Q (Stone, IAEA, INDC(NDS)-0833, 2021). A site's number counts its element's sites in the structure's order.", "Spin–orbit coupling is left out, which can move the gradients at and beside Te and I. In our tests it moved some heavy elements' by next to nothing, and Bi's in Bi₂Se₃ by over half."], "caution": "Some of these results are doubtful; see the notes after them.", "values": {"sites": {"Nb": {"Vzz_1e21_V_per_m2": -11.6, "asymmetry": 0.25, "isotope": "93Nb", "quadrupole_coupling_size_MHz": 90.1, "highest_NQR_line_MHz": 14.9}, "Te": {"Vzz_1e21_V_per_m2": 47.1, "asymmetry": 0.3}, "I1": {"Vzz_1e21_V_per_m2": -36.7, "asymmetry": 0.68, "Vzz_axis": "at 86° to its shortest bond (to Nb)", "isotope": "127I", "quadrupole_coupling_size_MHz": 611, "highest_NQR_line_MHz": 170}, "I2": {"Vzz_1e21_V_per_m2": -34.8, "asymmetry": 0.72, "Vzz_axis": "at 88° to its shortest bond (to Nb)", "isotope": "127I", "quadrupole_coupling_size_MHz": 579, "highest_NQR_line_MHz": 160}, "I3": {"Vzz_1e21_V_per_m2": 29.4, "asymmetry": 0.98, "isotope": "127I", "quadrupole_coupling_size_MHz": 489, "highest_NQR_line_MHz": 130}}}, "structure": {"cell": {"a": 7.162, "b": 7.465, "c": 13.511, "beta": 98.52}, "sites": [["Nb", "4g", 0.0654, 0.1443, 0.1531], ["Te", "4g", 0.1762, 0.4156, 0.3023], ["I", "4g", 0.1509, 0.1883, 0.5449], ["I", "4g", 0.2596, 0.0621, 0.8074], ["I", "4g", 0.3642, 0.2955, 0.0705]], "relaxed_in": "r²SCAN+rVV10", "starting_structure": "a calculated one from the Materials Project"}, "ground_state": {"method": "r²SCAN+rVV10", "program": "dft", "energy_above_hull_meV_per_atom": 0, "magnetic_order": "none"}, "notes_on_the_results": {"notes": ["By Löwdin's projections, I1's p orbital along the axis of Vzz holds 1.90 electrons, and the two across it 1.66 each on average; I2's p orbital along the axis of Vzz holds 1.85 electrons, and the two across it 1.63 each on average; I3's p orbital along the axis of Vzz holds 1.62 electrons, and the two across it 1.84 each on average. These counts move charge from anions to cations, so they compare only between sites with like neighbours, and to about 0.03 electron. In our tests such counts followed large changes of a gradient, but not always those of about 10%.", "Where the asymmetry is near 1, Vzz's sign and axis say little.", "The remaining notes are on the crystal's structure and ground state.", "At its size, the gap in r²SCAN+rVV10 is typically 20 to 40% too narrow, by our tests, and can be under half the real one."]}, "run_times": {"this_property": ["r²SCAN+rVV10 single point with electric field gradients (20 atoms, 60 k-points): 23 s on 16 vCPUs (AMD EPYC).", "r²SCAN+rVV10 single point (20 atoms, 60 k-points): 36 s on 16 vCPUs (AMD EPYC).", "Together these used 16 vCPU-minutes."]}}